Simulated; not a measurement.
{"formula": "Ba2CoN2", "space_group": "C2/m", "property": "orbital make-up of the electronic states", "method": {"name": "r²SCAN, with Löwdin's projections of the states", "program": "our DFT code", "known_error": "In our tests on 61 crystals, our DFT code and VASP agreed within 0.05 eV on a centre and 1 point on a share nine times in ten, but another choice of orbitals often changes a share by 10 to 60% of itself, and typically moves a centre by 0.1 eV, or by 0.3 for an early metal's d and 0.7 for a metal's p."}, "notes": ["Our DFT code projects the states on free atoms' orbitals, made orthogonal by Löwdin's method, and our own script averages over energy, so counts and shares are approximate.", "A shell's centre is the mean energy of the middle 80% of its filled states, over all its element's atoms, and its marks are the means around their 10% and 90% points. Its count includes its share of the bonds, so a formally empty shell has one too.", "What a shell has below the lowest energy that is counted, as in the 2s bands of N, O and F, is left out, so its count can be short.", "Energies are from the valence-band top, and states are counted down to −12 eV, or −17 for Ba 5p. A shell may have gaps between its marks, so its centre is a mean and needn't be a level. Weight in a distant band can pull a mark far out, and the centre too.", "The shares of the highest filled and the lowest empty state are means over any states that are degenerate with them. Those within 0.3 eV can differ, since a flatter band nearby can outweigh that state.", "The rest of the states lies in shells that aren't named, such as most elements' outer s, or in no orbital, as between the atoms. Most metals' empty p shells aren't projected on, so their neighbours' counts and shares take in part of that weight.", "The empty d shell of Ba is projected on for the shares, and not for the counts.", "The d shell of Ba is wide enough to take in part of the neighbours' states, so its weight in the filled states can be too high.", "These states are calculated without spin–orbit coupling, which would split Ba 5p.", "The remaining notes are on the crystal's structure and ground state.", "r²SCAN can choose the wrong magnetic order, or give one to a crystal that really has none."], "caution": "The crystal's structure or ground state is in some doubt; see the notes after the results.", "structure": {"cell": {"a": 11.787, "b": 5.692, "c": 7.65, "beta": 127.31}, "sites": [["Ba", "4i", 0.0659, 0, 0.3018], ["Ba", "4i", 0.3142, 0, 0.908], ["Co", "4i", 0.3743, 0, 0.3737], ["N", "4i", 0.194, 0, 0.1138], ["N", "4i", 0.4779, 0, 0.6701]], "relaxed_in": "r²SCAN", "starting_structure": "a calculated one from the Alexandria database"}, "values": {"filled_shells": {"Ba 5p": {"electrons_per_atom": 5.9, "centre_eV": -13.58, "lower_mark_eV": -15.1, "upper_mark_eV": -12.5}, "Co 3d": {"electrons_per_atom": 7.4, "centre_eV": -2.8, "lower_mark_eV": -5.0, "upper_mark_eV": -0.7}, "N 2p": {"electrons_per_atom": 4.5, "centre_eV": -3.05, "lower_mark_eV": -4.9, "upper_mark_eV": -1.1}}, "shares_within_0.3_eV_of_the_valence_band_top_percent": {"Co 3d": 54, "N 2p": 30, "Ba 5d": 13, "the rest": 3}, "shares_within_0.3_eV_of_the_conduction_band_bottom_percent": {"Ba 5d": 59, "Co 3d": 23, "N 2p": 13, "the rest": 6}, "shares_of_the_highest_filled_state_percent": {"Co 3d": 52, "N 2p": 41, "Ba 5d": 4, "the rest": 3}, "shares_of_the_lowest_empty_state_percent": {"Ba 5d": 54, "Co 3d": 24, "N 2p": 17, "the rest": 5}}, "ground_state": {"method": "r²SCAN", "program": "our DFT code", "energy_above_hull_meV_per_atom": 45, "magnetic_order": "antiferromagnetic"}, "notes_on_the_results": {"notes": ["The highest energy at which Ba 5p holds most of the states is −11.96 eV, and the next band begins 6.50 eV above that.", "The remaining notes are on the crystal's structure and ground state.", "Another structure of this formula, one from the Materials Project in space group I4/mmm, lies 20 meV per atom below the crystal.", "Calculated moments can open a gap as narrow as this crystal's in one that is really a metal, as r²SCAN's do in TaSe₂, though a real gap may also be wider."]}, "run_times": {"this_property": ["Our DFT code, r²SCAN single point with density of states, 2 runs (10 atoms, 6×6×6 k-mesh, 12×12×12 k-mesh for the density of states, spin-polarised): 2.7 min each on 16 vCPUs (AMD EPYC).", "Of these, the runs added for the analysis of the shells (methods run: r²SCAN) used 43 vCPU-minutes.", "Of these, the runs added for the analysis of the band edges (methods run: r²SCAN) used 44 vCPU-minutes.", "A calculation may also rest on runs that weren't added for it."]}}